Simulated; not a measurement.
{"formula": "RbNaCd2Br6", "space_group": "R3", "property": "spin–orbit splittings at the band edges", "method": {"name": "r²SCAN with spin–orbit coupling", "program": "dft", "known_error": "In our tests on 11 semiconductors with no atom heavier than tellurium, r²SCAN's split-off energies were typically 5% under the measured ones (in Carrier and Wei, arXiv:cond-mat/0403409), while its gaps are usually too narrow, and its spin splittings have had only one test against measurement (Sakano et al., arXiv:1205.3005)."}, "notes": ["The bands, and so the gap, were made self-consistent with spin–orbit coupling, with no atom moved.", "Coordinates of k are in the reciprocal axes of the conventional cell.", "The remaining notes are on the crystal's structure and ground state.", "The gap of a halide in r²SCAN+rVV10 is typically 25 to 35% too narrow, by our tests."], "values": {"r²SCAN_gap_without_the_coupling_eV": 2.32, "r²SCAN_gap_with_the_coupling_eV": 2.26, "valence_top_at": "near k = (0, 0.04, 0.33)", "conduction_bottom_at": "Γ", "valence_spin_splitting_meV": 31, "conduction_spin_splitting_meV": 0, "conduction_spin_splitting_coefficient_α_eV_Å": 0.05}, "structure": {"cell": {"a": 7.516, "c": 18.763}, "sites": [["Rb", "3a", 0, 0, 0], ["Na", "3a", 0, 0, 0.4616], ["Cd", "3a", 0, 0, 0.2543], ["Cd", "3a", 0, 0, 0.7634], ["Br", "9b", 0.0034, 0.3857, 0.5132], ["Br", "9b", 0.0085, 0.5717, 0.0154]], "relaxed_in": "r²SCAN+rVV10", "starting_structure": "a calculated one from the Alexandria database"}, "ground_state": {"method": "r²SCAN+rVV10", "program": "dft", "energy_above_hull_meV_per_atom": 61, "magnetic_order": "none"}, "notes_on_the_results": {"notes": ["Without the coupling, neither edge is a threefold level that lies clear of the other bands, so no split-off energy is given.", "Spins at the valence edge: the band's two branches lie 31 meV apart. The edge lies 0.119 Å⁻¹ from Γ, where time reversal makes them meet, and 57 meV higher than the band there. That is more than the splitting, so the edge has been moved by something else, and no linear coefficient describes it. Close to Γ the band's branches part by 2αk, with α of 0.42 eV Å along [0 0 1] and next to nothing across it, which doesn't count as the edge's.", "Spins at the conduction edge: the band's two branches lie within 1 meV of each other. Near Γ they part by 2αk, with a linear coefficient α of 0.05 eV Å along [0 0 1] and under 0.05 across it. The spins mix Rashba's pattern with a radial one. Their component along any one axis makes up at most 68% of their squared length, with each direction of k weighted by its splitting squared. Rashba's pattern makes up 27% of the spins' squared length, with the same weights."]}, "run_times": {"this_property": ["r²SCAN single point, 2 runs (10 atoms): 9 s (3×3×3 k-mesh) and 28 s (5×5×5 k-mesh) on 4 vCPUs (Intel Xeon).", "r²SCAN single point with band energies, 5 runs (10 atoms, 3×3×3 k-mesh): from 12 s (bands at 7 k-points) to 23 s (bands at 41 k-points) on 4 vCPUs (Intel Xeon), summing to 97 s.", "r²SCAN+SOC single point with band energies (10 atoms, 3×3×3 k-mesh, with a search for the band edges over many further k-points): 27 s on 16 vCPUs (Intel Xeon).", "Together these used 16 vCPU-minutes."]}}